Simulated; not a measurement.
{"formula": "KMnCl3", "space_group": "Pnma", "property": "refractive index and optical absorption", "method": {"name": "r²SCAN+U by independent particles, moved to HSE06's gap, without excitons, local fields, phonons or spin–orbit coupling", "program": "dft", "known_error": "We have no test on magnets, and in our tests on 54 other crystals with direct gaps over 1.2 eV, it missed the refractive index measured below the gap by 3% on average."}, "notes": ["In a magnet one shift for all transitions is crude, and those within an ion's own shell, which colour many such crystals, are missing.", "The onsets share the error of HSE06's gap. We have no test on such salts of divalent manganese, and in our tests on ten ionic halides without moments, to which it gave 4 to 6 eV, HSE06 was 1.1 to 2.6 eV narrower than the measured band gap.", "Coordinates of k are in the reciprocal axes of the conventional cell.", "The remaining notes are on the crystal's structure and ground state.", "In our tests on five chlorides and bromides, the gap in r²SCAN with a U was up to 1.5 eV too narrow.", "r²SCAN+U can choose the wrong magnetic order, or give one to a crystal that really has none."], "caution": "The crystal's structure or ground state is in some doubt; see the notes after the results.", "structure": {"cell": {"a": 8.819, "b": 3.879, "c": 14.41}, "sites": [["K", "4c", 0.0654, 0.25, 0.1768], ["Mn", "4c", 0.3332, 0.25, 0.9457], ["Cl", "4c", 0.2173, 0.25, 0.7925], ["Cl", "4c", 0.328, 0.25, 0.5079], ["Cl", "4c", 0.4802, 0.25, 0.1002]], "relaxed_in": "r²SCAN+U (U = 1.7 eV on Mn)", "starting_structure": "a calculated one from the Materials Project"}, "values": {"refractive_index_at_long_wavelengths": 1.72, "electronic_permittivity": 2.96, "refractive_index_at_589_nm": 1.74, "refractive_index_at_589_nm_by_polarisation": {"along a": 1.73, "along b": 1.75, "along c": 1.74}, "birefringence_at_long_wavelengths": 0.015, "birefringence_at_589_nm": 0.017, "abbe_number": 44, "onset_of_direct_absorption_at_1_per_μm_eV": 5.75, "onset_above_band_gap_eV": 0.88, "onset_of_direct_absorption_at_10_per_μm_eV": 6.46, "direct_absorption_at_589_nm_per_μm": 0, "efficiency_of_an_ideal_solar_cell_0.5_μm_thick_by_direct_absorption_percent": 0.0}, "ground_state": {"method": "r²SCAN+U", "program": "dft", "energy_above_hull_meV_per_atom": 0, "magnetic_order": "antiferromagnetic", "kind_of_order_is_decided_in_this_method": false}, "notes_on_the_results": {"notes": ["Every transition is moved up by 0.77 eV, which makes the least direct gap 4.98 eV, as in HSE06. The band gap in HSE06 is 4.87 eV, and without phonons nothing is absorbed between the two.", "The transition across r²SCAN+U's least direct gap, at a point near k = (0.27, 0, 0.18), is forbidden or nearly so: its Kane energy 2|p|²/m is under 0.01 eV. The first transition at that point whose mean Kane energy is 1 eV or more lies 1.95 eV higher.", "Direct absorption that is under 1 per μm, but can still matter in a thick piece, begins at the least direct gap of 4.98 eV.", "Some polarisation reaches 1 per μm at 5.33 eV, and at 5.92 eV all of them do, a spread of 0.59 eV. By axis, it is first reached at 5.92 eV along a, 5.86 eV along b and 5.33 eV along c. In between, the strongest absorption falls back to 0.44 per μm, at 5.66 eV.", "Up to 12 eV, the mean ε₂, smoothed by 0.1 eV, has a peak of 4.1 at 10.0 eV.", "The remaining notes are on the crystal's structure and ground state.", "The magnetic order is undecided, since the lowest states are too close to rank with confidence.", "The gap depends on the order: in r²SCAN+U and on the same k-points, another state, with a net moment of 5.0 μB per formula unit, has a gap that is 0.06 eV narrower."]}, "run_times": {"this_property": ["HSE06 single point with band energies (20 atoms, 18 k-points, bands at 9 k-points, spin-polarised): 43 s on 16 vCPUs (AMD EPYC).", "r²SCAN+U single point with independent-particle optics (20 atoms, 84 k-points, 42-point k-mesh for the optics, 200 bands, k·p interpolation between the k-points, spin-polarised): 57 s on 16 vCPUs (AMD EPYC).", "r²SCAN+U single point with independent-particle optics (20 atoms, 84 k-points, 1 k-point for the optics, 66 empty bands, spin-polarised): 43 s on 16 vCPUs (AMD EPYC).", "Together these used 38 vCPU-minutes."]}}